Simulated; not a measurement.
{"formula": "Bi3IrO7", "space_group": "Cmcm", "property": "magnetic ground state among collinear orders", "method": {"name": "r²SCAN", "program": "The DFT code, and the DFT code for spin–orbit coupling, in r²SCAN's locally collinear form", "known_error": "On oxides and halides that come out as metals without a U in our tests, it told rightly whether a magnet has a net moment or is an antiferromagnet in 25 of 44, and gave moments to 32 of 38 that have no magnetic order."}, "notes": ["The moments are spins alone, and a site's is that within a sphere whose radius is about 0.4 of its atom's shortest bond.", "A label such as O2 counts that element's sites, in the structure's order.", "The values with spin–orbit coupling rest on a further run, with no atom moved and the spins started along c. All the others leave it out.", "Without a U, r²SCAN can turn an insulating oxide or halide with moments into a metal.", "r²SCAN can give a metal moments that are too large, or that the real one lacks, and can choose the wrong order."], "caution": "Some of these results are doubtful; see the notes after them.", "values": {"magnetic_order": "ferromagnetic", "kind_of_order_is_decided_in_this_method": false, "net_moment_μB_per_formula_unit": 0.77, "magnetisation_T": 0.058, "site_moments_μB": {"Ir": 0.29, "O2": 0.04, "O4": 0.06}, "spin_polarisation_at_fermi_level_percent": -14, "with_spin_orbit": {"sizes_of_spin_moments_μB": {"Ir": 0.23}, "net_spin_moment_μB_per_formula_unit": 0.64}, "without_it_on_the_same_k_points": {"sizes_of_spin_moments_μB": {"Ir": 0.3}, "net_spin_moment_μB_per_formula_unit": 0.78}, "list_of_orders": [{"order": "spins opposed in none of the Ir–Ir pairs at 3.75 Å and all at 6.58 Å", "energy_meV_per_magnetic_atom": -2.6}, {"order": "spins opposed in all of the Ir–Ir pairs at 3.75 Å and all at 6.58 Å", "energy_meV_per_magnetic_atom": -2.5}, {"order": "parallel spins", "energy_meV_per_magnetic_atom": 0}, {"order": "spins opposed in half of the Ir–Ir pairs at 3.75 Å and none at 6.58 Å", "energy_meV_per_magnetic_atom": 0.3}]}, "structure": {"cell": {"a": 7.701, "b": 10.678, "c": 7.499}, "sites": [["Bi", "4a", 0, 0, 0], ["Bi", "8g", 0.2352, 0.2635, 0.25], ["Ir", "4b", 0, 0.5, 0], ["O", "4c", 0, 0.1371, 0.25], ["O", "4c", 0, 0.4407, 0.25], ["O", "4c", 0, 0.8629, 0.25], ["O", "16h", 0.1918, 0.3781, 0.5308]], "relaxed_in": "r²SCAN", "starting_structure": "a calculated one from the Alexandria database"}, "ground_state": {"method": "r²SCAN", "program": "The DFT code, and the DFT code for spin–orbit coupling, in r²SCAN's locally collinear form", "energy_above_hull_meV_per_atom": 32}, "notes_on_the_results": {"notes": ["With spin–orbit coupling, Ir's spin density can point many ways within each atom, and r²SCAN has no unique form for that. The run with it takes the locally collinear form, which follows the spin's direction at each point. The gap and Ir's spin can depend strongly on that choice, and on the code. The projected form, which is the DFT code's default and takes only the spin along one axis, tends to give narrower gaps, and the multicollinear form wider ones. None is known to be the most accurate.", "The integral of the spin density's size, whatever its direction, is 0.72 μB per formula unit with the coupling and 0.82 without it.", "By their coarse meshes of k-points, the list's energies can be several meV off.", "The polarisation is averaged over about 0.1 eV, and is negative since it favours the minority spin.", "The crystal lies 32 meV per atom above another structure of this formula, one built by analogy with a form of Bi₃SbO₇, in space group P-1.", "The magnetic order is undecided, since the lowest states are too close to rank with confidence. One of them has opposed spins and no net moment, and the values are for another. The pairs that O bridges at over 140° are Ir–O–Ir at 3.75 Å (143°).", "No state is clearly lower than this one, of those found from ten collinear starts. The list's distances and energies, per Ir, are from rougher runs with fewer k-points, on the structure relaxed from parallel spins. With the full k-points, and relaxed only where that promised a gain, the best other state lies 0.8 meV per Ir lower. That is so slight that parallel spins are shown by convention. The list leaves out further states, from +0.8 up."]}}